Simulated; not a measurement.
{"formula": "Ti4Rh3Zn", "space_group": "P4/mmm", "property": "electric field gradients and quadrupole couplings", "method": {"name": "r²SCAN", "program": "dft", "known_error": "In our tests on 74 crystals, none a known magnet or with a U, 83 quadrupole couplings lay typically 10% from the measured ones, but small ones can be far off, and in four salts with nearly degenerate d orbitals Fe's Mössbauer splittings were mostly 1.6 to 3 times too large."}, "notes": ["The gradients are for atoms at rest. Vzz is the tensor's principal value of largest size. A coupling is the size of eQVzz/h, for the isotope's tabulated quadrupole moment Q (Stone, IAEA, INDC(NDS)-0833, 2021). A site's number counts its element's sites in the structure's order.", "The gradients are those of the magnetic state, whose order, uneven filling of the orbitals or slight distortion can give a site a gradient or an asymmetry that the structure's symmetry forbids. Where it makes a site's atoms differ, the largest is given. An NQR line leaves out the hyperfine field of that order, which would split it.", "The remaining notes are on the crystal's structure and ground state.", "r²SCAN can give a metal moments that are too large, or that the real one lacks, and can choose the wrong order."], "structure": {"cell": {"a": 2.938, "c": 13.875}, "sites": [["Ti", "2g", 0, 0, 0.1227], ["Ti", "2g", 0, 0, 0.3673], ["Rh", "1c", 0.5, 0.5, 0], ["Rh", "2h", 0.5, 0.5, 0.2415], ["Zn", "1d", 0.5, 0.5, 0.5]], "relaxed_in": "r²SCAN", "starting_structure": "a calculated one from the Alexandria database"}, "values": {"sites": {"Ti1": {"Vzz_1e21_V_per_m2": -0.44, "asymmetry": 0.0, "isotope": "49Ti", "quadrupole_coupling_size_MHz": 2.6, "highest_NQR_line_MHz": 0.557}, "Ti2": {"Vzz_1e21_V_per_m2": 0.98, "asymmetry": 0.0, "isotope": "49Ti", "quadrupole_coupling_size_MHz": 5.87, "highest_NQR_line_MHz": 1.26}, "Rh1": {"Vzz_1e21_V_per_m2": 2.55, "asymmetry": 0.0}, "Rh2": {"Vzz_1e21_V_per_m2": 4.64, "asymmetry": 0.0}, "Zn": {"Vzz_1e21_V_per_m2": -1.85, "asymmetry": 0.0, "Vzz_axis": "along c", "isotope": "67Zn", "quadrupole_coupling_size_MHz": 5.47, "highest_NQR_line_MHz": 1.64}}}, "ground_state": {"method": "r²SCAN", "program": "dft", "energy_above_hull_meV_per_atom": 73, "magnetic_order": "antiferromagnetic"}, "notes_on_the_results": {"notes": ["At Ti1, Ti2, Rh1 and Rh2, a coarser mesh of k-points may change the gradient by up to a quarter, or by 0.04 × 10²¹ V/m² where it is small."]}, "run_times": {"this_property": ["r²SCAN single point with electric field gradients, 2 runs (8 atoms, spin-polarised): 1.8 min (1,536 k-points) and 2.2 min (3,136 k-points) on 16 vCPUs (AMD EPYC)."]}}